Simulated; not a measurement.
{"formula": "Sc4AuAlC2", "space_group": "P-6m2", "property": "optical response and colour of a metal", "method": {"name": "r²SCAN", "program": "dft", "known_error": "In our tests on 21 metals, its reflectance near 633 nm missed the measured one by 4 percentage points in the median, but by 19 to 28 in copper, TiN and AuAl₂, and in an earlier test by 38 in VN."}, "notes": ["The spectrum is that of independent particles, without local fields or spin–orbit coupling. The free electrons' damping isn't calculated, but taken as 0.1 eV. The transitions between bands are smeared by 0.1 eV, and their lifetimes, which would smooth peaks and dips, are left out.", "A reflectance is a flat surface's at normal incidence, and the colour is that of its mirror reflection in daylight. They and ε are means over polarisations. The film is free-standing and has that mean ε, and the sunlight is AM1.5G. The sphere is far smaller than the wavelength, and a value for a range is a mean over photon energy.", "These are the figures of the magnetic order that is given, and can change much with that order. The plasma energy and colour can be far off if the moments are false.", "The lowest plasmon is taken as the first energy at which ε₁ rises through zero with an ε₂ under 2, or under 5 if that zero is sharp. The strongest peak of energy loss can lie far higher."], "caution": "The crystal's structure or ground state is in some doubt; see the notes after the results.", "values": {"unscreened_plasma_energy_of_free_electrons_eV": 3.23, "least_unscreened_plasma_energy_over_polarisations_eV": 1.06, "polarisation_of_plasmon_and_onset": "across c", "lowest_plasmon_eV": 4.84, "interband_onset_eV": null, "width_of_clear_window_above_plasmon_eV": 0.0, "reflectance_percent": {"450 nm": 48, "550 nm": 52, "633 nm": 48, "650 nm": 46}, "permittivity_at_633_nm": {"ε1": 7.6, "ε2": 18}, "interband_ε2": {"0.5 eV": 45, "0.75 eV": 36, "1 eV": 15, "1.25 eV": 13, "1.5 eV": 14, "2 eV": 19, "3 eV": 9.4, "5 eV": 6.3}, "colour_CIELAB": {"L*": 77, "a*": -3, "b*": 4, "C*": 5}, "sunlight_absorbed_by_an_opaque_piece_percent": 49, "daylight_through_a_10_nm_film_percent": 26, "width_of_hyperbolic_range_eV": 0.0, "absorption_of_a_small_sphere_in_water_um2_per_um3": {"400 to 700 nm": 18, "700 to 1350 nm": 7.6}, "mean_interband_ε2_from_800_to_2500_nm": 23}, "structure": {"cell": {"a": 3.348, "c": 14.157}, "sites": [["Sc", "2g", 0, 0, 0.3275], ["Sc", "2h", "1/3", "2/3", 0.1548], ["Au", "1a", 0, 0, 0], ["Al", "1d", "1/3", "2/3", 0.5], ["C", "2i", "2/3", "1/3", 0.2377]], "relaxed_in": "r²SCAN", "starting_structure": "a calculated one from the Open Quantum Materials Database"}, "ground_state": {"method": "r²SCAN", "program": "dft", "energy_above_hull_meV_per_atom": 101, "magnetic_order": "ferromagnetic"}, "notes_on_the_results": {"notes": ["The free electrons' plasma energy is 3.23 eV (3.9 across c and 1.1 along c). The plasmon is given for light polarised across c, where the crystal conducts best. That polarisation's ε₁ first rises through zero at 1.35 eV, but with an ε₂ of 10 that is too damped to count as a plasmon. The lowest zero that is sharp, or has little loss, is the plasmon at 4.84 eV. By axis, the lowest plasmons are: 4.84 eV (a zero at 1.35 eV is too damped) across c and none under 8 eV (a zero at 2.51 eV is too damped) along c.", "Up to 8 eV, the mean ε₂ of the transitions between bands has local peaks of 19 at 2.1 eV and 9.2 at 6.1 eV. For light polarised across c, the ε₂ of the transitions between bands is already over 1 at 0.3 eV, the lowest energy that is looked at, so no onset is given. It is over 1 at the plasmon, so no clear window, in which it would stay under 1, opens there.", "At 633 nm, depending on the polarisation, it reflects 51% across c and 42% along c, a contrast of 10 points by the unrounded values.", "Between 0.5 and 5 eV, a small sphere of it in water absorbs with its most prominent peak at 4.68 eV, where its cross-section for each volume is 71 μm² per μm³ and ε is −1.5 + 5.6i for the polarisation that absorbs most. The sphere's plasmon needs ε₁ near −3.5 and a small ε₂.", "From 0.3 eV, the lowest energy that is looked at, to 1.35 eV, ε₁ is negative for one polarisation and positive for another, and that is the widest of several such stretches. But to count as hyperbolic it has to be larger in size than ε₂ in both, and no such range is 0.05 eV wide. Within that stretch it comes nearest at 1.04 eV, where ε is −15 + 15i across c and 14 + 16i along c.", "The remaining notes are on the crystal's structure and ground state.", "DFT often gives a metal weak moments that the real one lacks, so this one's may not be real."]}, "run_times": {"this_property": ["r²SCAN single point with independent-particle optics (8 atoms, 900 k-points, 101 bands, k·p interpolation between the k-points, spin-polarised): 3.5 min on 4 vCPUs (Intel Xeon)."]}}